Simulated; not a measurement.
{"formula": "CuGa5Te8", "space_group": "P-42m", "property": "lattice thermal conductivity", "of": {"temperature_K": 600}, "method": {"name": "the phonons' Boltzmann equation with three-phonon, four-phonon and isotope scattering, and wave-like tunnelling between branches, on forces from r²SCAN+rVV10", "program": "The DFT code, phono3py 4.13 and FourPhonon 1.3, with our own scripts for the force constants", "known_error": "In our test of r²SCAN near 300 K on 44 crystals that are bonded in three dimensions, it lay typically 13% above single crystals' measured values and 50% above polycrystals', and one in ten was off by a factor of 2."}, "notes": ["The crystal is taken as perfectly ordered, and any mixing of its elements on one kind of site, as in a solid solution, would usually lower the conductivity, and greatly if their masses differ widely.", "The conductivity is a mean over directions, for the perfect lattice as it is at 0 K, whether or not that survives to this temperature.", "The force constants were fitted to the forces in 100 randomly displaced supercells, with Born charges found by perturbation theory with r²SCAN.", "The strongest bonds set the cubic forces' share, which says little of a loosely held atom.", "The carriers' medians are weighted by the heat that each mode carries, and that of the free path needn't be the product of the other two. These medians follow whichever modes still carry the heat, so more scattering can raise them.", "Branches are counted from the lowest at each wavevector.", "The phonons' mesh has 605 wavevectors, and a listed mode's share of the heat is that of all its equivalent wavevectors together. The modes nearest Γ also stand for the longer waves that the mesh misses, so their shares, and those of the lowest frequencies, depend on the mesh. The four-phonon rates are sampled at random, so the lifetime and share of a mode that is scattered mostly that way can be far off.", "Tunnelling between branches is in the conductivity, and is left out of the shares of the heat and of the medians.", "An element's sites are numbered in the order in which the structure lists them.", "Wavevectors q are in the reciprocal axes of the conventional cell.", "The values leave out spin–orbit coupling.", "The remaining notes are on the crystal's structure and ground state.", "r²SCAN+rVV10 puts Cu's and Ag's filled d levels too high, so such a compound's gap is typically 0.6 to 1.1 eV too narrow, and can close.", "With spin–orbit coupling a gap in r²SCAN+rVV10 is usually too narrow, so it needn't be nearer the real one than the gap without."], "caution": "The crystal's structure or ground state is in some doubt; see the notes after the results.", "values": {"conductivity_W_per_m_K": 2.3, "conductivity_by_axis_W_per_m_K": {"a": 2.4, "b": 2.4, "c": 1.9}, "isotopically_pure_conductivity_W_per_m_K": 2.3, "conductivity_in_100_nm_grains_W_per_m_K": 1.6, "conductivity_by_axis_within_one_100_nm_grain_W_per_m_K": {"a": 1.8, "b": 1.8, "c": 1.2}, "frequency_below_which_heat_is_carried_in_100_nm_grains_cm-1": {"50%": 38, "90%": 72}, "percent_of_heat_by_the_lowest_three_branches_in_100_nm_grains": 56, "lattice_thermal_diffusivity_mm2_per_s": 1.6, "isochoric_heat_capacity_MJ_per_m3_K": 1.38, "heat_carriers": {"median_free_path_nm": 36, "median_speed_km_per_s": 1.7, "median_lifetime_ps": 20, "percent_of_heat_capacity_that_carries_half_the_heat": 1.3}, "frequency_below_which_heat_is_carried_cm-1": {"50%": 33, "90%": 67}, "percent_of_heat_by_frequency_cm-1": {"0 to 20": 23, "20 to 30": 20, "30 to 40": 23, "40 to 50": 12, "50 to 60": 6, "60 to 70": 7, "70 to 80": 4, "over 80": 4}, "percent_of_heat_by_branch": {"1": 26, "2": 20, "3": 21, "4": 7, "5": 5, "6": 2, "7 to 42": 19}, "modes_that_carry_the_most_heat": [{"branch": 3, "at": "q = (1/11, 0, 0)", "equivalent_wavevectors": 4, "frequency_cm-1": 16, "speed_km_per_s": 3.1, "lifetime_ps": 70, "percent_of_heat": 3.7}, {"branch": 3, "at": "q = (1/11, 0, 1/5)", "equivalent_wavevectors": 8, "frequency_cm-1": 26, "speed_km_per_s": 3.2, "lifetime_ps": 32, "percent_of_heat": 3.2}, {"branch": 1, "at": "q = (1/11, 0, 1/5)", "equivalent_wavevectors": 8, "frequency_cm-1": 12, "speed_km_per_s": 1.6, "lifetime_ps": 100, "percent_of_heat": 2.5}, {"branch": 1, "at": "q = (1/11, 0, 0)", "equivalent_wavevectors": 4, "frequency_cm-1": 11, "speed_km_per_s": 2.2, "lifetime_ps": 84, "percent_of_heat": 2.3}, {"branch": 2, "at": "q = (1/11, 0, 1/5)", "equivalent_wavevectors": 8, "frequency_cm-1": 18, "speed_km_per_s": 2.3, "lifetime_ps": 38, "percent_of_heat": 1.9}, {"branch": 3, "at": "q = (1/11, 1/11, 1/5)", "equivalent_wavevectors": 8, "frequency_cm-1": 34, "speed_km_per_s": 3.3, "lifetime_ps": 20, "percent_of_heat": 1.9}, {"branch": 3, "at": "q = (0, 0, 1/5)", "equivalent_wavevectors": 2, "frequency_cm-1": 17, "speed_km_per_s": 3.1, "lifetime_ps": 64, "percent_of_heat": 1.9}, {"branch": 2, "at": "q = (1/11, 0, 0)", "equivalent_wavevectors": 4, "frequency_cm-1": 13, "speed_km_per_s": 2.3, "lifetime_ps": 65, "percent_of_heat": 1.8}], "heat_capacity_weighted_anharmonic_linewidth_percent_of_frequency": 2.9, "that_linewidth_without_four_phonon_scattering_percent": 1.4, "cubic_forces_at_classical_thermal_displacements_percent_of_harmonic": 27, "four_phonon_percent_of_heat_carrying_phonons_scattering": 15, "tunnelling_percent_of_conductivity": 6}, "structure": {"cell": {"a": 5.9, "c": 11.951}, "sites": [["Cu", "1a", 0, 0, 0], ["Ga", "1b", 0.5, 0.5, 0.5], ["Ga", "4m", 0, 0.5, 0.2437], ["Te", "4n", 0.2311, 0.2311, 0.3838], ["Te", "4n", 0.261, 0.261, 0.8867]], "relaxed_in": "r²SCAN+rVV10", "starting_structure": "a calculated one from the Materials Project"}, "ground_state": {"method": "r²SCAN+rVV10", "program": "dft", "energy_above_hull_meV_per_atom": 7, "magnetic_order": "none"}, "notes_on_the_results": {"notes": ["The conductivity would be 19% higher without four-phonon scattering, and 1% lower in the relaxation-time approximation.", "Our own correction for the longest sound waves, which phono3py's mesh samples poorly, gives 10% of the conductivity.", "The grains' walls are taken to scatter every phonon. The conductivity in grains includes 0.13 W/(m K) of tunnelling, which was calculated again with the walls' scattering added to the modes' widths. The values by axis within one grain include tunnelling.", "Tunnelling isn't calculated again for the mean values without four-phonon scattering and with one isotope of each element, but is held at 0.13 W/(m K).", "By the fitted force constants, the lowest optical mode at Γ is 45 cm⁻¹, moving the atoms mostly perpendicular to c, with 72% of its kinetic energy on Te (53% on Te2 and 19% on Te1) and 19% on Cu; and the lowest mode of the waves that double the cell, at Z, is 27 cm⁻¹, moving the atoms mostly perpendicular to c, with 70% of its kinetic energy on Te (52% on Te1 and 18% on Te2) and 28% on Ga (19% on Ga2). Under 40 cm⁻¹ the fit can be off by tens of cm⁻¹, and can hide a weak instability. A mode can be low because its atoms are heavy, so these shares needn't show which atom is held most loosely.", "A separate calculation of its harmonic spectrum, by frozen waves, found no imaginary mode at its own wavevectors.", "The remaining notes are on the crystal's structure and ground state.", "The crystal lies 7 meV per atom above another structure of this formula, one built by analogy with a form of CuIn₅Te₈, in space group C2."]}, "run_times": {"this_property": ["Drawing of randomly displaced supercells: 2 s on 4 vCPUs (Intel Xeon).", "r²SCAN+rVV10 single point, 104 runs: from 8 s (56 atoms, 3 k-points) to 83 s (70 atoms, 6 k-points) on 16 vCPUs, summing to 55 min.", "r²SCAN DFPT permittivity and Born charges with their ground state (14 atoms, 100 k-points, further k-points of its own for the field's response): 4.0 min on 16 vCPUs (Intel Xeon).", "phono3py and FourPhonon, phonon Boltzmann transport with three-phonon scattering and randomly sampled four-phonon processes, after a fit of force constants to given forces (14 atoms, 605 three-phonon q-points): 3.9 min on 16 vCPUs (AMD EPYC).", "Together these used 17 vCPU-hours."]}}